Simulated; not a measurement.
{"formula": "Cs2CdZrS4", "space_group": "Fddd", "property": "Bader charges", "method": {"name": "r²SCAN+rVV10, with Bader's analysis of the density", "program": "our DFT code", "known_error": "In our tests on over 100 crystals, our DFT code's and VASP's mean charges of an element differed by 0.01 e in the median, and by about 0.3 e at most, in perchlorates, where our DFT code's match a calculation with all the electrons."}, "notes": ["A Bader charge is not an oxidation state: in a salt it's usually smaller, and in an alloy it also counts how the atoms share the space.", "Our own script averages the atoms' charges, and gives any maximum of the density on a bond between two like atoms of a non-metal or metalloid to those atoms.", "The remaining notes are on the crystal's structure and ground state.", "The gap in r²SCAN+rVV10 is typically 20 to 30% too narrow, by our tests."], "values": {"mean_charges_e": {"Cs": 0.83, "Cd": 0.79, "Zr": 2.0, "S": -1.11}, "mean_basin_volumes_Å3": {"Cs": 40.3, "Cd": 20.7, "Zr": 14.5, "S": 37.9}}, "structure": {"origin_choice": 2, "cell": {"a": 6.179, "b": 14.11, "c": 24.697}, "sites": [["Cs", "16g", 0.125, 0.125, 0.4462], ["Cd", "8a", 0.125, 0.125, 0.125], ["Zr", "8b", 0.125, 0.125, 0.625], ["S", "32h", 0.1069, 0.276, 0.9294]], "relaxed_in": "r²SCAN+rVV10", "starting_structure": "a calculated one from the Alexandria database"}, "ground_state": {"method": "r²SCAN+rVV10", "program": "our DFT code", "energy_above_hull_meV_per_atom": 77, "magnetic_order": "none"}, "run_times": {"this_property": ["Our DFT code, r²SCAN+rVV10 single point with Bader charges (16 atoms, 80 k-points): 22 s on 16 vCPUs (Intel Xeon)."]}}